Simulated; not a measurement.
{"formula": "CuSiO3·H2O", "space_group": "R-3", "property": "the elastic constants, and the bulk, shear and Young's moduli, in a hybrid", "method": {"name": "small strains in a hybrid, starting from the crystal as relaxed in B3LYP", "program": "dft", "run_in": "B3LYP", "as_run": ["The DFT code strained the relaxed crystal in B3LYP. Its stresses aren't corrected for its coarse k-mesh, since we make no such correction for a magnetic insulator."], "in_general": "The crystal is strained slightly along each independent direction, in the hybrid that relaxed it and its own magnetic order. Each cell's atoms are relaxed on a coarse k-mesh, and r²SCAN's change of stress on a fine one corrects for that, except in a magnetic or correlated insulator, or where a strain nearly closes r²SCAN's gap. The moduli are Hill's means at 0 K. The DFT code relaxes the crystal and each strained cell's atoms, and gives the stresses. Our own scripts combine them and fit the constants."}, "notes": ["The DFT code strained the relaxed crystal in B3LYP. Its stresses aren't corrected for its coarse k-mesh, since we make no such correction for a magnetic insulator."], "values": {"bulk_modulus_in_GPa": 96, "shear_modulus_in_GPa": 44, "Young's_modulus_in_GPa": 114}, "structure": {"cell": {"a": 14.742, "c": 7.827}, "sites": [["Cu", "18f", 0.0046, 0.407, 0.4363], ["H", "18f", 0.0283, 0.1497, 0.9524], ["H", "18f", 0.0597, 0.8893, 0.1928], ["Si", "18f", 0.0408, 0.8242, 0.5417], ["O", "18f", 0.0165, 0.7192, 0.4379], ["O", "18f", 0.0422, 0.8639, 0.0761], ["O", "18f", 0.0654, 0.5599, 0.3811], ["O", "18f", 0.0717, 0.1804, 0.4194]], "relaxed_in": "B3LYP", "starting_structure": "a measured one from the Crystallography Open Database"}, "notes_on_the_results": {"notes": ["Elastic constants in GPa (atoms relaxed under strains of about 1%, x along a and y in the plane of a and b, averaged over magnetic domains): C₁₁ = 153, C₁₂ = 69.2, C₁₃ = 61.2, C₃₃ = 172, C₄₄ = 45.0, C₁₄ = 10.1, C₁₅ = 6.4.", "A polycrystal, by Hill's mean: bulk modulus 95.7 GPa, shear modulus 43.9 GPa, Young's modulus 114 GPa, Poisson's ratio 0.30."]}, "run_times": {"this_calculation": ["B3LYP relaxation in a fixed cell for the elastic constants, 13 runs (48 atoms, 18 k-points, spin-polarised): from 1.8 min (6 steps) to 4.6 min (7 steps) on 32 vCPUs, summing to 37 min."]}}